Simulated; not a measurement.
{"formula": "BaSbO3", "space_group": "R-3", "property": "orbital make-up of the electronic states", "method": {"name": "r²SCAN, with Löwdin's projections of the states", "program": "our DFT code", "known_error": "In our tests on 61 crystals, our DFT code and VASP agreed within 0.05 eV on a centre and 1 point on a share nine times in ten, but another choice of orbitals often changes a share by 10 to 60% of itself, and typically moves a centre by 0.1 eV, or by 0.3 for an early metal's d and 0.7 for a metal's p."}, "notes": ["Our DFT code projects the states on free atoms' orbitals, made orthogonal by Löwdin's method, and our own script averages over energy, so counts and shares are approximate.", "A shell's centre is the mean energy of the middle 80% of its filled states, over all its element's atoms, and its marks are the means around their 10% and 90% points. Its count includes its share of the bonds, so a formally empty shell has one too.", "What a shell has below the lowest energy that is counted, as in the 2s bands of N, O and F, is left out, so its count can be short.", "Energies are from the valence-band top, and states are counted down to −12 eV, or −17 for Ba 5p and Sb 5s. A shell may have gaps between its marks, so its centre is a mean and needn't be a level. Weight in a distant band can pull a mark far out, and the centre too.", "The shares of the highest filled and the lowest empty state are means over any states that are degenerate with them. Those within 0.3 eV can differ, since a flatter band nearby can outweigh that state.", "The rest of the states lies in shells that aren't named, such as most elements' outer s, or in no orbital, as between the atoms. Most metals' empty p shells aren't projected on, so their neighbours' counts and shares take in part of that weight.", "The empty d shell of Ba is projected on for the shares, and not for the counts.", "The d shell of Ba is wide enough to take in part of the neighbours' states, so its weight in the filled states can be too high.", "These states are calculated without spin–orbit coupling, which would split Ba 5p and Sb 5p."], "structure": {"cell": {"a": 6.007, "c": 14.652}, "sites": [["Ba", "6c", 0, 0, 0.2502], ["Sb", "3a", 0, 0, 0], ["Sb", "3b", 0, 0, 0.5], ["O", "18f", 0.0192, 0.4816, 0.2457]], "relaxed_in": "r²SCAN", "starting_structure": "a calculated one from the Open Quantum Materials Database"}, "values": {"filled_shells": {"Ba 5p": {"electrons_per_atom": 5.9, "centre_eV": -12.71, "lower_mark_eV": -12.9, "upper_mark_eV": -12.1}, "Sb 5s": {"electrons_per_atom": 1.2, "centre_eV": -7.51, "lower_mark_eV": -11.1, "upper_mark_eV": -0.5}, "Sb 5p": {"electrons_per_atom": 1.2, "centre_eV": -6.02, "lower_mark_eV": -8.1, "upper_mark_eV": -3.5}, "O 2p": {"electrons_per_atom": 5.1, "centre_eV": -3.85, "lower_mark_eV": -7.1, "upper_mark_eV": -2.5}}, "shares_within_0.3_eV_of_the_valence_band_top_percent": {"O 2p": 59, "Sb 5s": 32, "Sb 5p": 3, "Ba 5d": 1, "the rest": 6}, "shares_within_0.3_eV_of_the_conduction_band_bottom_percent": {"Sb 5p": 38, "Sb 5s": 26, "O 2p": 19, "Ba 5d": 1, "the rest": 16}, "shares_of_the_highest_filled_state_percent": {"O 2p": 60, "Sb 5s": 32, "Sb 5p": 2, "the rest": 5}, "shares_of_the_lowest_empty_state_percent": {"Sb 5p": 39, "Sb 5s": 27, "O 2p": 17, "Ba 5d": 1, "the rest": 17}}, "ground_state": {"method": "r²SCAN", "program": "our DFT code", "energy_above_hull_meV_per_atom": 69, "magnetic_order": "none"}, "notes_on_the_results": {"notes": ["The highest energy at which Ba 5p holds most of the states is −12.49 eV, and the next band begins 0.40 eV above that.", "The remaining notes are on the crystal's structure and ground state.", "At its size, the gap in r²SCAN is typically 20 to 40% too narrow, by our tests, and can be under half the real one."]}, "run_times": {"this_property": ["Our DFT code, r²SCAN single point with density of states, 2 runs (10 atoms, 5×5×5 k-mesh, 12×12×12 k-mesh for the density of states): 16 to 17 s each on 16 vCPUs (AMD EPYC).", "Of these, the runs added for the analysis of the shells (methods run: r²SCAN) used 4.5 vCPU-minutes.", "Of these, the runs added for the analysis of the band edges (methods run: r²SCAN) used 4.3 vCPU-minutes.", "A calculation may also rest on runs that weren't added for it."]}}